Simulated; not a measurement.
{"conductor": "Ir (fcc)", "boundary": "Σ9 (114)[1-10] symmetric tilt boundary", "disorientation_deg": 38.9, "guest": "S", "series": ["The resistance that guests add to the Σ9 (114)[1-10] symmetric tilt boundary of Ir (fcc)", "The resistance that S adds to conductors' grain boundaries"], "method": "Landauer transmission at zero bias between two semi-infinite perfect crystals, from plane-wave PAW DFT in our DFT code, in r²SCAN, PBEsol, LAK (the meta-GGA of Lebeda, Aschebrock and Kümmel) and PBEsol+SOC (with spin–orbit coupling), all on one structure. The junction's potential comes from a slab of 118 atoms, with about 15 Å or more of each crystal, k-points that span 38 Å or more, a Gaussian smearing of 0.1 eV and no search for lower electronic states. Each crystal's potential comes from a bulk run of its own. The plane waves fade out smoothly around 570 eV in r²SCAN, 330 eV in PBEsol, 570 eV in LAK and 330 eV in PBEsol+SOC. The conductance per area, G, is averaged over the electrons' energies at 300 K, with the atoms at rest, and is summed over 520 inequivalent k-points in r²SCAN, which the program refined. With G₁ and G₂ the perfect crystals' ballistic conductances, the specific resistance is 1/G − (1/G₁ + 1/G₂)/2, a formula that takes the arriving electrons' directions to be randomised. 1 fΩ m² is 10⁻¹⁵ Ω m². Those sizes and methods are of the cell with 3.19 guests per nm². The clean boundary has the same cutoffs, in its own repeat.", "structure_found_by": "The clean boundary is flat, ordered and at 0 K. 18,417 trials on interatomic potentials, ranked by the learned potential PET-MAD, proposed its forms. r²SCAN relaxed the best in a periodic bicrystal, whose boundaries are about 12 Å apart, and this is the lowest that ended soundly, or the simplest that ties with it. It was then set between two perfect crystals at r²SCAN's lattice, which were held at the offset of that bicrystal's grains, and r²SCAN relaxed the 23 Å between them again, in a slab with about 7 Å or more of each. At 0.8 guests per nm², a learned potential proposed the guest's sites, r²SCAN relaxed 9 of them, and the lowest sound one was taken. Each denser cell starts from that site in a smaller repeat, with no new search, so it needn't be the lowest form at its coverage, and whether it would form wasn't calculated. Every cell was relaxed as a bicrystal with guests at one of its two boundaries, whose grains could part and slide, and then between perfect crystals as the clean one was. The guests are an ordered array, and not a random one. The dilute guest had no moment over 0.1 μB, so no cell has spin.", "tests": "On 15 ordered grain boundaries in 11 conductors, 25 Å of each crystal in the slab changed the resistance by at most 0.5%. Relaxing a region about 10 Å thicker around each of those boundaries changed its resistance by at most 2%. As a second code, SIESTA with TBtrans repeated 200 of our smaller ordered boundaries in PBEsol, on the same structures and by the same formula. Of those, 95 had a guest, and 183 were drawn at random. It gave no result on 2 more. Our DFT code's whole resistance differed from SIESTA's by a median 1.3%, and by at most 20%. In seven null tests, in which the guest was the host's own atom in a shaken supercell, the resistance came within 1.5% of the clean boundary's, and our margin for a real change is twice that. Without the refined run, what the guests add in the main method moved by a median 0.2% of the clean boundary's resistance, and by at most 3%, in 51 cells of 19 cases. A null test at copper's coherent twin was then 3.6% off, so without that run the margin is 7% at a boundary that reflects under a tenth.", "lab_check": "We found no usable measurement of what a known amount of an impurity adds to a boundary's resistance. On elemental metals' clean boundaries this method missed its lab check, as in earlier studies, since real polycrystals resisted up to several times as much.", "doubts": ["Some of these results are doubtful; see the notes after them."], "the_dilute_site": {"about": "In r²SCAN, PBEsol and RPBE, on r²SCAN's structures, scaled to each method's lattice, at a fixed length and at 0 K. A negative energy favours the boundary over the guest's lowest site in the bulk. In 20 tests, twice the area moved such an energy by about 0.04 eV on average (3 to 6% of the mean size), and by 0.2 eV at most. The lab check above isn't of these energies.", "sort": "an added atom", "distance_from_the_boundary's_plane_A": 0.68, "segregation_energy_eV": {"r²SCAN": -1.72, "PBEsol": -1.69, "RPBE": -1.49}}, "by_coverage": [{"guests_per_nm2": 0.8, "guests'_spacing_along_their_rows_and_between_those_A": [10.9, 11.5], "doubts": ["Some of these results are doubtful; see the notes after them."], "results": {"r²SCAN": {"specific_resistance_fOhm_m2": 0.581, "conductance_per_fOhm_m2": 0.9345, "perfect_crystal's_ballistic_conductance_per_fOhm_m2": 2.04, "percent_of_channels_reflected": 54.3, "program's_estimate_of_the_k_sum's_error_in_the_conductance_percent": 0.7}, "PBEsol": {"specific_resistance_fOhm_m2": 0.572, "conductance_per_fOhm_m2": 0.9462, "perfect_crystal's_ballistic_conductance_per_fOhm_m2": 2.06, "percent_of_channels_reflected": 54.1, "program's_estimate_of_the_k_sum's_error_in_the_conductance_percent": 0.8}, "LAK": {"specific_resistance_fOhm_m2": 0.605, "conductance_per_fOhm_m2": 0.9076, "perfect_crystal's_ballistic_conductance_per_fOhm_m2": 2.01, "percent_of_channels_reflected": 54.9, "program's_estimate_of_the_k_sum's_error_in_the_conductance_percent": 0.7}, "PBEsol+SOC": {"specific_resistance_fOhm_m2": 0.61, "conductance_per_fOhm_m2": 0.8893, "perfect_crystal's_ballistic_conductance_per_fOhm_m2": 1.94, "percent_of_channels_reflected": 54.2, "program's_estimate_of_the_k_sum's_error_in_the_conductance_percent": 0.8}}, "clean_boundary's_specific_resistance_fOhm_m2": {"r²SCAN": 0.55, "PBEsol": 0.543, "LAK": 0.57, "PBEsol+SOC": 0.584}, "added_resistance_fOhm_m2": {"r²SCAN": 0.031, "PBEsol": 0.029, "LAK": 0.035, "PBEsol+SOC": 0.026}, "added_as_percent_of_the_clean": {"r²SCAN": 6, "PBEsol": 5, "LAK": 6, "PBEsol+SOC": 4}, "agreement": "All 4 methods with a value have it raise the resistance, by 4% to 6%.", "in_r²SCAN": {"guest's_neighbours_within_1.25_times_its_shortest_bonds_A": {"Ir": [2.24, 2.24, 2.27, 2.27, 2.34, 2.36]}, "widening_over_the_clean_boundary_A": 0.1, "grains'_slide_from_the_start_A": 0.04, "largest_change_in_a_distance_under_3.5_A_from_the_start_A": 0.05, "guest's_Bader_charge_e": -0.27}, "notes_on_the_results": {"doubts": ["In r²SCAN and PBEsol and LAK and PBEsol+SOC this cell or the clean one lacks the second, refined self-consistent run, so their difference is less sure."]}}, {"guests_per_nm2": 3.19, "guests'_spacing_along_their_rows_and_between_those_A": [2.7, 11.5], "doubts": ["Some of these results are doubtful; see the notes after them."], "results": {"r²SCAN": {"specific_resistance_fOhm_m2": 0.688, "conductance_per_fOhm_m2": 0.8504, "perfect_crystal's_ballistic_conductance_per_fOhm_m2": 2.05, "percent_of_channels_reflected": 58.5, "program's_estimate_of_the_k_sum's_error_in_the_conductance_percent": 0.7}, "PBEsol": {"specific_resistance_fOhm_m2": 0.674, "conductance_per_fOhm_m2": 0.8633, "perfect_crystal's_ballistic_conductance_per_fOhm_m2": 2.06, "percent_of_channels_reflected": 58.2, "program's_estimate_of_the_k_sum's_error_in_the_conductance_percent": 0.8}, "LAK": {"specific_resistance_fOhm_m2": 0.722, "conductance_per_fOhm_m2": 0.8215, "perfect_crystal's_ballistic_conductance_per_fOhm_m2": 2.02, "percent_of_channels_reflected": 59.3, "program's_estimate_of_the_k_sum's_error_in_the_conductance_percent": 0.7}, "PBEsol+SOC": {"specific_resistance_fOhm_m2": 0.716, "conductance_per_fOhm_m2": 0.8138, "perfect_crystal's_ballistic_conductance_per_fOhm_m2": 1.95, "percent_of_channels_reflected": 58.2, "program's_estimate_of_the_k_sum's_error_in_the_conductance_percent": 0.8}}, "clean_boundary's_specific_resistance_fOhm_m2": {"r²SCAN": 0.55, "PBEsol": 0.543, "LAK": 0.57, "PBEsol+SOC": 0.584}, "added_resistance_fOhm_m2": {"r²SCAN": 0.138, "PBEsol": 0.131, "LAK": 0.152, "PBEsol+SOC": 0.131}, "added_as_percent_of_the_clean": {"r²SCAN": 25, "PBEsol": 24, "LAK": 27, "PBEsol+SOC": 23}, "agreement": "All 4 methods with a value have it raise the resistance, by 23% to 27%.", "in_r²SCAN": {"guest's_neighbours_within_1.25_times_its_shortest_bonds_A": {"Ir": [2.28, 2.32, 2.32, 2.41, 2.41], "S": [2.72, 2.72]}, "widening_over_the_clean_boundary_A": 0.31, "grains'_slide_from_the_start_A": 0.26, "largest_change_in_a_distance_under_3.5_A_from_the_start_A": 0.76, "guest's_Bader_charge_e": -0.26}, "notes_on_the_results": {"doubts": ["From its start at the searched site the grains slid by 0.3 Å, and neighbours' distances changed by up to 0.8 Å. So the boundary has changed its form, and the added resistance includes that.", "In r²SCAN and PBEsol and LAK and PBEsol+SOC this cell or the clean one lacks the second, refined self-consistent run, so their difference is less sure."]}}], "the_boundary": {"about": "In r²SCAN, for the clean boundary in the periodic bicrystal. A bond joins atoms within 3.28 Å. An atom is disturbed if its neighbours lie, as a root mean square, over a tenth of the shortest bond from their places in either grain.", "lattice_constants_A": [3.845, 3.845, 3.845], "energy_J_m2": 1.63, "excess_volume_A3_per_A2": 0.31, "repeat's_area_A2": 31.4, "the_boundary's_plane_is": "no mirror or glide plane", "disturbed_atoms_per_nm2": 38.3, "net_bonds_missing_per_nm2": 19.1, "shortest_distances_A": {"bicrystal": {"Ir–Ir": 2.56}, "bulk": {"Ir–Ir": 2.72}}}, "structure_at_3.19_guests_per_nm2": {"guest's_place_among_the_atoms_between_counted_from_0": 25, "repeat_in_the_plane_A": [[2.7188, 0.0, 0.0], [0.0, 11.5349, 0.0]], "lower_crystal": {"fills_the_heights_below_A": 0.006, "vectors_A": [[-2.7188, 0.0, 0.0], [0.0, -11.5349, 0.0], [1.3594, -4.4858, 0.4531]], "atoms_A": [["Ir", 2.039, 1.361, 5.67]]}, "atoms_between_A": [["Ir", 2.039, 9.052, 0.243], ["Ir", 0.68, 4.569, 0.682], ["Ir", 2.039, 0.076, 1.137], ["Ir", 0.68, 7.137, 1.609], ["Ir", 2.039, 2.64, 2.026], ["Ir", 0.68, 9.698, 2.516], ["Ir", 2.039, 5.202, 2.937], ["Ir", 0.68, 0.715, 3.395], ["Ir", 2.039, 7.791, 3.892], ["Ir", 0.68, 3.272, 4.28], ["Ir", 2.039, 10.346, 4.792], ["Ir", 0.679, 5.862, 5.189], ["Ir", 2.039, 1.342, 5.652], ["Ir", 0.679, 8.448, 6.175], ["Ir", 2.039, 3.905, 6.505], ["Ir", 0.679, 10.931, 7.095], ["Ir", 2.039, 6.508, 7.436], ["Ir", 0.68, 2.001, 7.871], ["Ir", 0.68, 4.6, 8.685], ["Ir", 2.038, 9.082, 8.652], ["Ir", 2.039, 0.169, 9.328], ["Ir", 0.679, 6.991, 9.652], ["Ir", 2.04, 2.813, 10.035], ["Ir", 0.681, 4.905, 11.312], ["Ir", 0.682, 8.813, 11.332], ["S", 0.681, 0.273, 11.312], ["Ir", 0.681, 2.347, 12.256], ["Ir", 2.041, 6.787, 12.628], ["Ir", 2.041, 10.628, 12.779], ["Ir", 2.041, 4.227, 13.56], ["Ir", 0.682, 8.659, 14.048], ["Ir", 2.041, 1.477, 14.389], ["Ir", 0.682, 6.096, 14.915], ["Ir", 2.041, 10.556, 15.434], ["Ir", 0.682, 3.475, 15.774], ["Ir", 2.041, 7.994, 16.297], ["Ir", 0.682, 0.948, 16.7], ["Ir", 2.041, 5.399, 17.14], ["Ir", 0.682, 9.913, 17.645], ["Ir", 2.041, 2.857, 18.063], ["Ir", 0.682, 7.331, 18.526], ["Ir", 2.041, 0.306, 18.984], ["Ir", 0.681, 4.782, 19.425], ["Ir", 2.041, 9.264, 19.887], ["Ir", 0.681, 2.225, 20.335], ["Ir", 2.041, 6.699, 20.79], ["Ir", 0.681, 11.186, 21.24], ["Ir", 2.041, 4.141, 21.696], ["Ir", 0.681, 8.62, 22.155], ["Ir", 2.041, 1.573, 22.597], ["Ir", 0.681, 6.06, 23.054], ["Ir", 2.041, 10.546, 23.504]], "upper_crystal": {"fills_the_heights_above_A": 23.734, "vectors_A": [[2.7188, 0.0, 0.0], [0.0, 11.5349, 0.0], [-1.3594, 4.4858, 0.4531]], "atoms_A": [["Ir", 0.681, 9.903, 17.617]]}}, "notes_on_the_results": {"doubts": ["Few or none of the search's random starts led straight to this form, so a lower one may well exist."]}, "run_times": ["r²SCAN relaxation between two leads, in our DFT code (81 atoms): 20 s on one H200.", "r²SCAN relaxation of a bicrystal and its third vector, in our DFT code, 2 runs (200 to 201 atoms): 287 to 528 s each on 32 vCPUs (AMD EPYC).", "r²SCAN relaxation between two leads, in our DFT code, in which at least one calculation stopped for want of memory: 1,121 s on 32 vCPUs (AMD EPYC 9755).", "r²SCAN relaxation between two leads, in our DFT code (325 atoms): 116 s on one H100.", "r²SCAN transmission in our DFT code (469 atoms): 4,334 s on one H100.", "PBEsol transmission in our DFT code (469 atoms): 1,152 s on one H100.", "LAK transmission in our DFT code (469 atoms): 4,537 s on one H100.", "transmission in our DFT code, with no result as it ran out of memory: 268 s on one H100.", "PBEsol+SOC transmission in our DFT code, in which at least one calculation stopped for want of memory: 6 s on 32 vCPUs (AMD EPYC).", "PBEsol+SOC transmission in our DFT code, 3 runs (117 to 469 atoms): 280 to 13,048 s each on one H100.", "r²SCAN transmission in our DFT code, 2 runs (117 to 118 atoms): 1,057 to 1,799 s each on 32 vCPUs (AMD EPYC, Intel Xeon).", "PBEsol transmission in our DFT code, 2 runs (117 to 118 atoms): 1,664 to 1,987 s each on 32 vCPUs (Intel Xeon).", "LAK transmission in our DFT code, 2 runs (117 to 118 atoms): 1,402 to 2,390 s each on 32 vCPUs (AMD EPYC 9755).", "r²SCAN relaxation of a bicrystal and its third vector, in our DFT code, 2 runs (50 to 51 atoms): 148 to 206 s each on 16 vCPUs (AMD EPYC, Intel Xeon).", "r²SCAN relaxation between two leads, in our DFT code (82 atoms): 622 s on 32 vCPUs (Intel Xeon)."]}